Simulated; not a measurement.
{"material": "amorphous SiO₂/largely crystalline HfO₂ with an oxide layer of 50% Ho and 50% Tl", "family": "dipole layers between amorphous silica and largely crystalline hafnia", "design": {"dopant": "Ho", "codopant": "Tl", "share": 50}, "added_cations_1e14_per_cm2": {"Ho": 3.63, "Tl": 3.63}, "method": "Learned potentials made this structure. NEP89 quenched the two films, and PET-MAD relaxed them, and then, with every mass set to 25 u, melted the middle of the stack at 5000 K, held it at 3200 K for 4.5 ps, cooled it to 1400 K in 9 ps and then to 100 K, and relaxed it. r²SCAN in our DFT code at 500 eV (PAW, Γ point, dipole correction) then relaxed it for up to 12 steps, towards 0.12 eV/Å. Atoms tagged 0 stayed where the potentials put them, and those tagged 2 moved as one body. The undoped stacks' and crystalline oxides' values were calculated beforehand in our DFT code, with the same PAW files. A threshold shift is the vacuum step of a blank, which is the same stack with a layer of HfO₂, less this stack's. The learned potential is poor for open 4f shells, so it melted Y in place of Ho, and only the DFT relaxation tells the two apart. There Ho is trivalent, with its 4f electrons held in the core, so their levels are left out of the gap.", "check_against_measurements": "This method missed its check: for six elements, differences between mean shifts were 0.32 V off, where 0.25 was allowed and predicting no change gives 0.44. That supports a large change's direction, and not its size. The other quantities are unchecked. No measured shift was compared for Ho. No measured shift was compared for Tl.", "limits": "There is no silicon channel, gate metal or fixed charge, and the layer was put at the interface by hand. The potentials have no explicit long-range electrostatics. PET-MAD's energies favour large dipoles more than r²SCAN's do, so it probably exaggerates differences between layers. The slab's free faces can set its gap. The melt's height is fixed by an assumed volume for each oxide, which the added thickness mostly repeats.", "note": "This is one small glass. Its step scatters from glass to glass by 0.6 to 1.2 V, depending on the layer, so only the mean of many is a prediction. A state's shares are as our DFT code divides it among the atoms, and another division would give other shares.", "caution": "Some of these results are doubtful; see the notes after them.", "zero_of_the_shifts": "The blank only adds HfO₂ to HfO₂, which should shift nothing, yet its vacuum step lies 0.26 ± 0.05 V from that of the stack with no layer, for an unknown cause. So the zero of these shifts is unsure by about that much, and those from the blank were mostly more negative than the measured ones.", "threshold_shift_of_all_cells_V": {"mean": -0.807, "standard_error": 0.076, "cells": 126, "mean_from_the_stack_with_no_layer": -0.536}, "r2SCAN": {"vacuum_step_hafnia_less_silica_eV": -0.672, "slab_gap_eV": 3.488, "highest_filled_state_shares": {"Si": 0.01, "O": 0.67, "Hf": 0.03, "Tl": 0.29, "Ho": 0.01}, "lowest_empty_state_shares": {"Si": 0.01, "O": 0.35, "Hf": 0.04, "Tl": 0.56, "Ho": 0.04}, "threshold_shift_V": -0.29, "largest_force_left_eV_per_angstrom": 0.75, "dopants": {"Ho": {"effective_coordination_number": 4.63, "oxygen_bond_angstrom": 2.216, "share_of_its_oxygens_on_Si": 0.4, "share_of_its_oxygens_on_Hf": 0.6}, "Tl": {"effective_coordination_number": 4.08, "oxygen_bond_angstrom": 2.683, "share_of_its_oxygens_on_Si": 0.35, "share_of_its_oxygens_on_Hf": 0.65}}, "Si_O_Si_bridges": 45, "oxygens_on_one_Si": 6, "O_O_bonds": 0}, "structure_from_the_learned_potentials": {"cell_angstrom": [10.5, 10.5, 29.0], "elements": "Si O Si O O Si Si O Si O O O O Si O Si O O O O Si O Si O O Si Si Si O O O O Si O O Si O O O Si O O O Si O Si O O O O O O O Si Si O O O O O O O Si Si Si O Si O O Si O O Hf Hf Hf Hf Hf O O O Hf Hf O Hf Hf O O O O O O Hf O O O O O O Hf Hf O Hf O O O O O O Hf O O O Hf O Hf O Hf Hf O O O O O Hf O Hf O O O O O Hf Hf O Hf Hf O O O O O O O O O Tl O O Ho O Tl O Ho Tl O O Ho Ho Tl O", "tags": "1111001010010000000001011110000101010010101000101011001100011111111100112221222221112211211212121111121211121212221211212212121212211221211121221111111111111111", "positions_angstrom": [[7.329, 4.816, 9.067], [4.981, 2.46, 11.84], [1.834, 10.38, 11.743], [1.307, 0.812, 12.996], [0.617, 8.298, 5.648], [5.634, 7.336, 8.329], [6.43, 3.221, 11.676], [6.863, 6.361, 8.779], [9.936, 8.909, 11.506], [8.092, 10.269, 7.725], [0.619, 5.64, 5.784], [4.855, 7.868, 9.625], [3.835, 1.949, 5.158], [0.667, 4.243, 6.614], [4.625, 6.351, 7.503], [8.202, 0.136, 6.13], [4.425, 3.103, 7.4], [7.179, 9.641, 5.318], [0.771, 4.534, 8.213], [8.822, 2.155, 8.359], [4.677, 1.736, 8.238], [6.519, 3.808, 10.103], [8.435, 2.931, 6.992], [2.363, 8.63, 9.669], [0.949, 3.453, 13.551], [4.064, 7.221, 13.366], [3.66, 1.845, 11.168], [1.352, 7.004, 6.244], [7.817, 1.752, 6.007], [5.42, 7.312, 5.157], [9.778, 3.491, 6.292], [10.169, 8.945, 9.895], [3.579, 0.453, 5.801], [7.519, 2.029, 12.08], [2.006, 3.444, 6.182], [3.376, 7.462, 10.191], [9.753, 10.49, 5.65], [1.272, 7.04, 7.878], [3.13, 6.047, 13.897], [5.799, 8.831, 5.723], [3.436, 0.267, 11.707], [2.869, 7.014, 5.696], [2.288, 2.654, 11.471], [7.788, 0.97, 8.773], [6.238, 1.427, 8.562], [0.658, 9.84, 6.146], [8.639, 5.179, 9.98], [2.009, 0.063, 5.591], [0.414, 6.099, 10.419], [0.725, 9.852, 7.755], [9.185, 10.182, 12.248], [1.023, 8.98, 12.099], [3.978, 0.544, 7.379], [3.627, 3.347, 6.004], [9.429, 5.993, 11.145], [1.306, 0.326, 10.255], [5.976, 8.555, 7.316], [4.214, 4.76, 5.405], [7.401, 4.099, 7.515], [5.685, 7.001, 13.57], [9.033, 7.566, 11.605], [3.854, 1.829, 9.593], [0.99, 2.361, 12.44], [1.279, 5.871, 9.041], [8.787, 1.156, 11.588], [3.644, 7.467, 11.762], [1.048, 9.526, 9.279], [9.419, 5.36, 12.622], [4.566, 9.791, 5.24], [4.319, 6.324, 5.9], [10.075, 2.136, 11.621], [2.796, 6.026, 9.656], [6.794, 4.446, 22.311], [9.382, 2.692, 23.41], [4.131, 9.695, 23.403], [0.19, 7.005, 16.36], [9.384, 9.692, 23.408], [8.235, 0.946, 23.836], [5.385, 6.193, 21.827], [2.664, 6.194, 22.022], [1.548, 4.445, 22.314], [5.18, 6.18, 19.68], [4.012, 4.452, 19.897], [10.351, 2.707, 19.627], [9.381, 6.191, 23.409], [5.425, 4.448, 23.786], [0.397, 5.204, 15.672], [1.146, 4.428, 20.174], [0.175, 7.947, 23.776], [4.028, 7.93, 20.009], [9.239, 7.851, 19.714], [1.548, 7.946, 22.306], [3.774, 6.324, 18.091], [8.234, 4.445, 23.838], [7.532, 4.596, 16.041], [0.174, 4.441, 23.784], [6.379, 2.563, 18.083], [1.22, 0.997, 20.112], [10.395, 6.192, 19.821], [2.529, 8.007, 18.544], [6.489, 0.946, 20.198], [6.797, 7.94, 22.308], [9.215, 4.723, 19.21], [2.661, 2.697, 22.026], [8.793, 7.334, 16.822], [1.036, 6.344, 18.196], [3.714, 2.648, 17.972], [0.136, 2.687, 21.828], [5.05, 2.705, 19.659], [7.915, 6.191, 22.016], [6.548, 7.984, 20.154], [5.382, 2.703, 21.827], [6.798, 0.945, 22.308], [2.661, 9.696, 22.015], [10.353, 9.764, 19.713], [5.424, 0.947, 23.775], [7.744, 0.943, 18.631], [5.075, 9.688, 19.708], [8.235, 7.938, 23.836], [9.194, 1.006, 20.059], [7.91, 2.697, 22.021], [2.984, 7.949, 23.833], [1.176, 9.704, 18.269], [4.132, 2.697, 23.412], [1.259, 7.963, 20.211], [1.545, 0.945, 22.308], [6.533, 4.368, 20.05], [2.984, 0.944, 23.834], [6.445, 9.739, 18.155], [0.133, 9.696, 21.822], [5.425, 7.946, 23.779], [7.742, 8.097, 18.375], [2.489, 0.905, 18.261], [2.984, 4.448, 23.843], [4.133, 6.196, 23.412], [7.555, 4.285, 18.026], [5.384, 9.691, 21.82], [6.655, 6.238, 18.223], [3.962, 0.945, 19.838], [8.879, 2.564, 18.081], [0.14, 6.19, 21.829], [3.727, 9.619, 18.131], [0.175, 0.94, 23.782], [7.907, 9.692, 22.026], [2.062, 7.983, 16.511], [5.005, 7.775, 16.283], [8.936, 9.849, 18.178], [3.703, 8.696, 14.006], [1.932, 9.442, 14.972], [8.187, 0.514, 10.225], [4.469, 2.128, 15.663], [1.108, 2.612, 18.088], [1.027, 5.638, 13.683], [10.26, 2.623, 15.812], [2.464, 0.681, 16.202], [6.585, 4.357, 12.752], [7.454, 5.59, 14.158], [2.49, 4.466, 18.355], [6.0, 9.274, 12.152], [0.391, 7.734, 14.518]]}, "structure_after_r2SCAN": {"cell_angstrom": [10.5, 10.5, 29.0], "elements": "Si O Si O O Si Si O Si O O O O Si O Si O O O O Si O Si O O Si Si Si O O O O Si O O Si O O O Si O O O Si O Si O O O O O O O Si Si O O O O O O O Si Si Si O Si O O Si O O Hf Hf Hf Hf Hf O O O Hf Hf O Hf Hf O O O O O O Hf O O O O O O Hf Hf O Hf O O O O O O Hf O O O Hf O Hf O Hf Hf O O O O O Hf O Hf O O O O O Hf Hf O Hf Hf O O O O O O O O O Tl O O Ho O Tl O Ho Tl O O Ho Ho Tl O", "tags": "1111001010010000000001011110000101010010101000101011001100011111111100112221222221112211211212121111121211121212221211212212121212211221211121221111111111111111", "positions_angstrom": [[7.348, 4.822, 9.043], [4.985, 2.477, 11.833], [1.877, 10.232, 11.873], [1.304, 0.673, 13.096], [0.617, 8.298, 5.648], [5.634, 7.336, 8.329], [6.429, 3.286, 11.76], [6.863, 6.361, 8.779], [9.823, 8.838, 11.481], [8.092, 10.269, 7.725], [0.619, 5.64, 5.784], [4.832, 7.834, 9.622], [3.835, 1.949, 5.158], [0.667, 4.243, 6.614], [4.625, 6.351, 7.503], [8.202, 0.136, 6.13], [4.425, 3.103, 7.4], [7.179, 9.641, 5.318], [0.771, 4.534, 8.213], [8.822, 2.155, 8.359], [4.677, 1.736, 8.238], [6.612, 3.87, 10.186], [8.435, 2.931, 6.992], [2.337, 8.605, 9.574], [0.891, 3.232, 13.841], [3.389, 7.422, 13.327], [3.653, 1.822, 11.202], [1.352, 7.004, 6.244], [7.817, 1.752, 6.007], [5.42, 7.312, 5.157], [9.778, 3.491, 6.292], [10.111, 8.999, 9.889], [3.579, 0.453, 5.801], [7.518, 2.082, 12.174], [2.006, 3.444, 6.182], [3.339, 7.45, 10.12], [9.753, 10.49, 5.65], [1.272, 7.04, 7.878], [2.21, 6.47, 13.893], [5.799, 8.831, 5.723], [3.469, 0.241, 11.752], [2.869, 7.014, 5.696], [2.274, 2.585, 11.649], [7.788, 0.97, 8.773], [6.238, 1.427, 8.562], [0.658, 9.84, 6.146], [8.778, 5.182, 9.695], [2.009, 0.063, 5.591], [0.482, 6.212, 10.305], [0.725, 9.852, 7.755], [9.065, 10.098, 12.26], [0.875, 8.896, 12.155], [3.978, 0.544, 7.379], [3.627, 3.347, 6.004], [9.505, 5.933, 10.933], [1.352, 0.232, 10.38], [5.976, 8.555, 7.316], [4.214, 4.76, 5.405], [7.401, 4.099, 7.515], [4.883, 7.05, 13.902], [9.024, 7.43, 11.501], [3.84, 1.846, 9.608], [0.97, 2.242, 12.604], [1.336, 5.859, 8.994], [8.728, 1.125, 11.657], [3.409, 7.478, 11.705], [1.024, 9.534, 9.304], [9.569, 5.014, 12.208], [4.566, 9.791, 5.24], [4.319, 6.324, 5.9], [10.075, 2.02, 11.764], [2.856, 5.982, 9.578], [5.245, 4.109, 22.166], [7.832, 2.356, 23.264], [2.582, 9.358, 23.257], [-1.22, 6.917, 16.169], [7.834, 9.356, 23.262], [6.685, 0.609, 23.69], [3.836, 5.857, 21.681], [1.114, 5.858, 21.877], [-0.002, 4.109, 22.168], [3.683, 5.828, 19.552], [2.494, 4.101, 19.778], [8.845, 2.35, 19.48], [7.831, 5.855, 23.264], [3.876, 4.112, 23.641], [-1.197, 5.102, 15.485], [-0.351, 4.098, 20.019], [-1.375, 7.611, 23.63], [2.52, 7.58, 19.881], [7.727, 7.456, 19.438], [-0.002, 7.609, 22.161], [2.271, 5.934, 17.989], [6.684, 4.109, 23.692], [6.204, 4.229, 16.071], [-1.375, 4.104, 23.638], [4.873, 2.213, 17.986], [-0.314, 0.628, 19.934], [8.918, 5.849, 19.66], [1.049, 7.66, 18.435], [4.962, 0.586, 20.053], [5.247, 7.604, 22.162], [7.723, 4.345, 19.152], [1.111, 2.361, 21.881], [7.23, 7.122, 16.345], [-0.475, 6.049, 17.996], [2.198, 2.309, 17.834], [-1.413, 2.351, 21.682], [3.513, 2.348, 19.53], [6.366, 5.855, 21.87], [5.047, 7.673, 19.963], [3.832, 2.367, 21.681], [5.248, 0.609, 22.163], [1.111, 9.359, 21.869], [8.84, 9.4, 19.55], [3.874, 0.61, 23.629], [6.242, 0.596, 18.495], [3.581, 9.357, 19.569], [6.685, 7.602, 23.69], [7.674, 0.645, 19.917], [6.36, 2.36, 21.876], [1.435, 7.612, 23.688], [-0.346, 9.293, 18.087], [2.582, 2.36, 23.267], [-0.274, 7.619, 20.069], [-0.004, 0.608, 22.163], [5.004, 4.045, 19.934], [1.435, 0.607, 23.688], [4.948, 9.412, 17.986], [-1.416, 9.36, 21.677], [3.876, 7.609, 23.634], [6.226, 7.764, 18.149], [0.976, 0.559, 18.131], [1.434, 4.112, 23.698], [2.583, 5.859, 23.266], [6.073, 3.896, 18.011], [3.834, 9.354, 21.674], [5.192, 5.888, 18.092], [2.431, 0.614, 19.714], [7.398, 2.204, 17.935], [-1.41, 5.854, 21.684], [2.217, 9.296, 18.042], [-1.375, 0.604, 23.636], [6.358, 9.356, 21.88], [0.82, 7.62, 16.343], [3.494, 7.289, 16.311], [7.437, 9.503, 18.009], [3.002, 8.993, 13.777], [0.902, 9.108, 14.729], [8.155, 0.581, 10.249], [2.825, 1.752, 15.471], [-0.397, 2.293, 17.942], [0.294, 5.376, 13.843], [8.762, 2.457, 15.607], [0.976, 0.298, 16.09], [6.491, 4.439, 12.849], [6.477, 5.666, 14.593], [0.987, 4.116, 18.26], [5.327, 9.813, 13.738], [-0.768, 7.63, 14.371]]}, "notes_on_the_results": {"known_limit": "Where our DFT code holds a lanthanide's 4f shell in the core, it uses pslibrary's PAW files with an added f projector. That projector was set by agreement with VASP, so a repeat in VASP isn't wholly independent. "}, "run_times": ["melt and quench of 2 cells with the learned potential PET-MAD, 64 runs (160 atoms): 2,707 to 10,926 s each on 4 vCPUs (AMD EPYC, Intel Xeon).", "r²SCAN relaxation in our DFT code, 126 runs (160 atoms): 123 to 1,698 s each on 16 vCPUs (AMD EPYC, Intel Xeon).", "HSE06 single point in our DFT code, 4 runs (160 atoms): 469 to 783 s each on 16 vCPUs (AMD EPYC, Intel Xeon)."]}